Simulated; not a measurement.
{"formula": "FeAl", "space_group": "Pm-3m", "property": "the elastic constants, and the bulk, shear and Young's moduli", "method": {"name": "small strains, starting from the crystal as relaxed in vdW-DF3-opt2", "program": "VASP 6.6.1", "run_in": "vdW-DF3-opt2", "as_run": ["VASP strained the relaxed crystal, in vdW-DF3-opt2."], "in_general": "The cell is strained slightly along each independent direction, its atoms are relaxed, and the elastic constants are read from the stresses, in the ground state's own method and magnetic order. The moduli are Hill's means for a dense polycrystal at 0 K. They say how a perfect crystal gives at first, and nothing of when it yields or breaks. Our DFT code, VASP or ABINIT gives the forces and stresses, and our own scripts fit the constants to them. Outside our DFT code they also relax the atoms, and they correct VASP's stress for its cutoff."}, "notes": ["VASP strained the relaxed crystal, in vdW-DF3-opt2."], "structure": {"cell": {"a": 2.856}, "sites": [["Fe", "1a", 0, 0, 0], ["Al", "1b", 0.5, 0.5, 0.5]], "relaxed_in": "vdW-DF3-opt2", "starting_structure": "a measured one from the Crystallography Open Database"}, "values": {"bulk_modulus_in_GPa": 185, "shear_modulus_in_GPa": 104, "Young's_modulus_in_GPa": 263}, "notes_on_the_results": {"notes": ["Elastic constants in GPa (atoms relaxed under strains of about 2%): C₁₁ = 270, C₁₂ = 142, C₄₄ = 144.", "A polycrystal, by Hill's mean: bulk modulus 185 GPa, shear modulus 104 GPa, Young's modulus 263 GPa, Poisson's ratio 0.26."]}, "run_times": {"this_calculation": ["The learned potential PET-OMat, finite-difference Hessian to precondition DFT's relaxation, 3 runs (2 atoms): 1 s each on 4 vCPUs (AMD EPYC), summing to 3 s.", "VASP, vdW-DF3-opt2 relaxation in a fixed cell for the elastic constants, 3 runs (2 atoms, 29×29×29 k-mesh, spin-polarised, 1 step): 81 s to 6.0 min each on 16 vCPUs, summing to 11 min.", "Together these used 3.1 vCPU-hours."]}}